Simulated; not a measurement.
{"formula": "Ti2Ag", "space_group": "I4/mmm", "property": "Raman spectrum", "method": {"name": "harmonic modes at Γ, from force constants by perturbation theory in r²SCAN", "program": "The DFT code, with our own scripts for the modes and their symmetries", "known_error": "In our tests on 8 metals, half of 23 measured Raman lines were met within 2.1%, but three were 13 to 15% off."}, "notes": ["The lines' areas aren't calculated.", "The k-points can move a metal's low modes far: in our tests a denser mesh raised one by half in one metal, and made a large imaginary one real in another."], "caution": "Some of these results are doubtful; see the notes after them.", "values": {"lines_allowed_by_symmetry": 2, "strongest_line_cm-1": null, "strongest_line_percent_of_area": null, "strongest_line_efficiency_1e-9_per_cm_per_sr": null, "total_efficiency_1e-9_per_cm_per_sr": null, "lines": [{"frequency_cm-1": 238, "symmetry": "Eg", "kinetic_energy_and_motion": "Ti 100%"}, {"frequency_cm-1": 296, "symmetry": "A1g", "kinetic_energy_and_motion": "Ti 100%"}], "optical_modes_by_where_symmetry_allows_them": {"Raman": "A1g + Eg", "infrared": "A2u + Eu"}}, "structure": {"cell": {"a": 2.936, "c": 11.888}, "sites": [["Ti", "4e", 0, 0, 0.3284], ["Ag", "2a", 0, 0, 0]], "relaxed_in": "r²SCAN", "starting_structure": "a calculated one from the Materials Project"}, "ground_state": {"method": "r²SCAN", "program": "dft", "energy_above_hull_meV_per_atom": 0, "magnetic_order": "none"}, "notes_on_the_results": {"notes": ["In r²SCAN the crystal has no gap, so any laser would be in resonance.", "A separate calculation of its harmonic spectrum, by frozen waves, found no imaginary mode at its own wavevectors."]}, "run_times": {"this_property": ["r²SCAN DFPT Γ-point phonons with their ground state (3 atoms, 4,096 k-points): 8.3 min on 16 vCPUs (Intel Xeon)."]}}